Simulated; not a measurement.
{"formula": "RbMnThS4", "space_group": "P-1", "property": "effective masses", "method": {"name": "r²SCAN+rVV10 without spin–orbit coupling or phonons, as the bare bands' conductivity masses, averaged over each edge's carriers at 300 K", "program": "The DFT code and BoltzTraP2 26.3.1", "known_error": "We have no test on magnets or on bands as narrow as its holes', whose masses depend strongly on the functional, and whose real carriers often hop as small polarons."}, "notes": ["A carrier's mass is the harmonic mean over directions.", "The distance to the next band is the least at one k-point, among the states within 0.1 eV of the edge.", "The moments are held in their order, which a real crystal may have lost at 300 K. Another order, even of nearly the same energy, can halve or double a heavy mass.", "In reality an actinide's 5f bands are much changed by spin–orbit coupling and by correlation, which are left out, so the figures for any edge that is made of them are only a rough guide.", "The remaining notes are on the crystal's structure and ground state.", "Without a U, the gap in r²SCAN+rVV10 of a compound with moments on an open d shell can be several times too narrow.", "r²SCAN+rVV10 can choose the wrong magnetic order, or give one to a crystal that really has none."], "caution": "Some of these results are doubtful; see the notes after them.", "values": {"electron_mass_mₑ": 2.5, "electron_masses_by_direction_mₑ": {"at 2° from the normal to the bc plane": 1.0, "at 2° from b": 5.7, "normal to the ab plane": 26}, "electron_density_of_states_mass_mₑ": 4.3, "effective_density_of_conduction_states_at_300_K_per_cm3": 2.2e+20, "distance_to_the_next_conduction_band_of_its_spin_eV": 0.02, "hole_mass_mₑ": 6.6, "hole_masses_by_direction_mₑ": {"at 18° from the normal to the ab plane": 4.5, "at 21° from b": 7.3, "at 25° from a": 10}, "hole_density_of_states_mass_mₑ": 7.0, "effective_density_of_valence_states_at_300_K_per_cm3": 4.6e+20, "distance_to_the_next_valence_band_of_its_spin_eV": 0.02}, "structure": {"cell": {"a": 6.268, "b": 6.733, "c": 9.082, "alpha": 71.65, "beta": 89.48, "gamma": 85.54}, "sites": [["Rb", "2i", 0.2491, 0.2397, 0.057], ["Mn", "2i", 0.2373, 0.7201, 0.6819], ["Th", "2i", 0.2776, 0.2488, 0.5583], ["S", "2i", 0.0067, 0.5119, 0.2984], ["S", "2i", 0.2445, 0.9292, 0.8329], ["S", "2i", 0.265, 0.9279, 0.4236], ["S", "2i", 0.4905, 0.5232, 0.2867]], "relaxed_in": "r²SCAN+rVV10", "starting_structure": "a calculated one from the Alexandria database"}, "ground_state": {"method": "r²SCAN+rVV10", "program": "dft", "energy_above_hull_meV_per_atom": 90, "magnetic_order": "antiferromagnetic"}, "notes_on_the_results": {"notes": ["The gap of these bands, 0.44 eV, is well under HSE06's, 1.17, but HSE06 can overstate the gaps of such compounds, so either may be the nearer.", "The real crystal may be a metal, without these band edges.", "The magnetic cell is twice as large as the crystal's primitive cell. That folds the bands, so the next band can be the same one, brought from another wavevector.", "The remaining notes are on the crystal's structure and ground state.", "The crystal's relaxation began in space group P2_1/m with 14 atoms in the primitive cell, and didn't keep that symmetry."]}, "run_times": {"this_property": ["r²SCAN+rVV10 single point with band energies, 6 runs (28 atoms, 144 k-points, spin-polarised): from 32 s (bands at 2 k-points) to 13 min (bands at 320 k-points) on 16 vCPUs, summing to 24 min.", "BoltzTraP2, band interpolation and Boltzmann transport (28 atoms, 12 bands, 553 irreducible k-points): 7 s on 4 vCPUs (AMD EPYC).", "Together these used 6.5 vCPU-hours."]}}